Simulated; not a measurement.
{"step": "Al(CH3)3* + MoO2I2* → Al(CH3)3I* + MoO2I*", "face": "Mo(321)", "about": "Part of a network of reactions for the thermal atomic layer deposition of Mo on itself. The slab was cut from the crystal at rev-vdW-DF2's lattice (a = 3.149 Å), and is 8.2 Å thick, with its lowest 45% of atoms held. It has narrow (110) terraces, between close-packed steps. In rev-vdW-DF2's tests of this slab with Cl, CO and an adatom, a finer k-mesh than the energies' moved an energy of adsorption by up to 0.02 eV (0.9%), a wider cell (where the site was the same) by 0.010 eV (0.5%), and more held layers by 0.007 eV (0.4%), where the percentages are of those energies' mean size.", "method": "Plane-wave PAW DFT in our DFT code. rev-vdW-DF2 made the structures and vibrations, from starts that learned potentials proposed, and r²SCAN+rVV10, optB88-vdW and RPBE are single points on those structures. optB88-vdW is close kin to rev-vdW-DF2, so their agreement shows little, and RPBE has no dispersion, so it binds large fragments too weakly. A star marks what is adsorbed. Each fragment is alone in its cell on a clean face, where a film that grows is crowded and rough. Energies are electronic, with no zero-point energy unless they say so. The slab is Mo66, with its lowest 30 atoms held, in a cell of 1.11 nm² by 25 Å, with a dipole correction. Its k-mesh is 2×2 shifted for structures and 3×3 for energies, which are extrapolated from a Gaussian smearing of 0.2 eV. Each energy had a search for lower electronic states. rev-vdW-DF2's also tested for a magnet, and the other methods have spin only where it found one. Reactants and products are each at their lowest found, and apart, from runs that aren't among those timed here. For a metal complex that any cycle doses, a whole silane, H2, O2, O3 and N2O, that is only among the forms in which it lands from the gas.", "search": "The learned potential PET-MAD began 36 scans and 80 guesses with the bonds half made, and refined the lowest.", "known_errors": ["Against 9 binding energies of H, O and small molecules on Ru, Rh and Ir, derived from measurements, the mean absolute error was 0.33 eV (29% of the mean size) in rev-vdW-DF2, 0.49 (43%) in r²SCAN+rVV10, 0.33 (29%) in optB88-vdW and 0.29 (25%) in RPBE. In rev-vdW-DF2, all of them were too strong. RPBE's error is mostly that of NH₃ and two alkanes, which it binds too weakly or not at all. In rev-vdW-DF2, 7 differences between them of over 0.2 eV (0.61 on average) were 25% off, and 100% had the right sign. So rev-vdW-DF2 missed our pass mark (0.2 eV and 25%, with differences under 50% off and 85% right in sign). Trends between faces are barely tested. No measured case had a halogen, a precursor or a large ligand, or was on Mo or a compound.", "In all 26 whole reactions that were checked against tabulated enthalpies (of metal halides, carbonyls and RuO₄), all four methods put the way from the gaseous precursor to the film too far uphill, by a mean 1.6 to 1.9 eV a molecule (47% to 57% of the mean size). Their spread doesn't show this error, and how it's shared among the steps is unknown.", "A random 162 steps were searched again on PET-MAD alone, about three times as hard and from another seed. In rev-vdW-DF2 its top was over 0.1 eV lower (about 14% of a typical barrier) in 24, and that much higher in 11. Only 10 of the lower ones were converged saddles that lead to the products, and those were at most 0.5 eV lower.", "As a test of the program alone, VASP made r²SCAN+rVV10 single points on the same structures for 1099 steps of smaller fragments without spin. Its barriers differed from our DFT code's by a mean 0.004 eV (0.6% of their mean size), and by at most 0.03."], "outcome": "Its barrier is unknown, which doesn't show that the step is slow. The search with the potential found no path from these reactants to these products.", "reaction_energy_eV": {"rev-vdW-DF2": 1.32, "r²SCAN+rVV10": 1.46, "optB88-vdW": 1.13, "RPBE": 1.06, "range": "0.40 eV, 32% of their mean size (0.33 eV without RPBE)", "signs": "agree"}, "run_times": ["a search for a fragment's poses with the learned potential PET-MAD (79 atoms): 690 s on 16 vCPUs (AMD EPYC).", "a search for a step's saddles with the learned potential PET-MAD (84 atoms): 1,361 s on 16 vCPUs (Intel Xeon)."]}